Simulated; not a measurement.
{"formula": "RbLiHfS3", "space_group": "Cmcm", "property": "point defect", "of": {"defect": "N on S's site", "site": ["S", "8f", 0, 0.3837, 0.5433]}, "method": {"name": "r²SCAN supercell at one k-point, searched from several starting structures in PBEsol, corrected for its size, and set against HSE06's band edges", "program": "VASP 6.6.1, with our DFT code for the band edges and the permittivity, and pydefect 0.10.1 for the correction", "known_error": "Twenty-four acceptors' levels were 0.26 eV from measured ones on average, and mostly too deep; formation energies were 0.5 eV off for Schottky and Frenkel pairs, nearly all in halides, and a like calculation of neutral oxygen vacancies was 0.8 eV off."}, "notes": ["N₂ is taken as no richer than at 1000 K and 1 bar, and all else is at 0 K.", "The remaining notes are on the crystal's structure and ground state.", "The gap in r²SCAN is typically 20 to 30% too narrow, by our tests."], "caution": "Some of these results are doubtful; see the notes after them.", "structure": {"cell": {"a": 3.789, "b": 14.504, "c": 9.967}, "sites": [["Rb", "4c", 0, 0.2624, 0.25], ["Li", "4c", 0, 0.5432, 0.25], ["Hf", "4a", 0, 0, 0], ["S", "4c", 0, 0.9517, 0.25], ["S", "8f", 0, 0.3837, 0.5433]], "relaxed_in": "r²SCAN", "starting_structure": "a calculated one, made by putting other elements into a structure from the Materials Project or the Crystallography Open Database and relaxing it with the learned potential PET-OMat"}, "values": {"host_band_gap_eV": 2.51, "stable_charges": [2, 1, -1], "transition_levels": [{"charges": "+2/+1", "above_valence_band_eV": 0.46, "below_conduction_band_eV": 2.05}, {"charges": "+1/-1", "above_valence_band_eV": 0.8, "below_conduction_band_eV": 1.71}], "formation_energy_with_fermi_level_at_valence_band_top_eV": {"+2": 0.72, "+1": 1.18, "-1": 2.78}, "formation_energy_with_fermi_level_in_mid_gap_eV": 1.52, "growth_for_these_energies": {"favours_the_defect": "most", "chemical_potentials_from_elements_at_0_K_eV": {"N": -1.03, "S": -1.29}, "in_equilibrium_with": ["the phases into which the crystal would decompose, in its place", "N₂ gas at 1000 K and 1 bar", "solid Li₂HfS₃ from Alexandria", "solid Li₂S from the Materials Project", "solid Hf₂N₂S (structure by analogy)"]}, "unpaired_electrons": {"+2": 1, "+1": 0, "-1": 0}}, "ground_state": {"method": "r²SCAN", "program": "our DFT code", "energy_above_hull_meV_per_atom": 6, "magnetic_order": "none"}, "notes_on_the_results": {"notes": ["Charges from +3 to −1 were calculated, in a supercell of 60 atoms whose images lie 10.0 Å apart. There, at one mean-value k-point, away from Γ, VASP relaxed 16 defect structures with PBEsol, and then, with r²SCAN, the best at each charge that the defect held. A relaxation stops, often at its first step in the second functional, once it is predicted to gain under 4 meV more in the first or 8 meV in the second, and that gain is counted. One that runs out of steps may have up to 50 meV left. The size correction (after Kumagai and Oba) uses a static permittivity of 7 to 42 by axis. Of two sites it is on the one that is lowest at a charge of −1, by 0.36 eV in PBEsol. Its other charges were started only there, and on another site its levels may differ.", "Aligned by the mean electrostatic potential, HSE06's valence-band top lies 0.34 eV below r²SCAN's, and its conduction-band bottom 0.21 eV above r²SCAN's, whose gap is 1.96 eV with the supercell's settings. These values leave out spin–orbit coupling, which narrows the ground state's gap by 0.02 eV. Unless it is said below, a deep level stays put while those edges move, so its depth changes by that edge's shift.", "The level (+1/−1) takes more than one electron at once (negative U), and there the charge 0 lies 0.37 eV higher with its hole self-trapped (and its self-interaction taken out).", "At a charge of −1, it has 2 Hf at 1.98 Å and 1 Li at 2.01 Å, where S had 1 Li at 2.32 Å and 2 Hf at 2.57 Å, and lies 0.6 Å off the site. At a charge of +1, it has 1 S at 1.81 Å, 2 Hf at 2.10 Å and 1 Li at 2.13 Å, where S had 1 Li at 2.32 Å and 2 Hf at 2.57 Å, and lies 1.6 Å off the site. At a charge of +2, with one unpaired electron and 54% of the atoms' spin on one N, it has 1 S at 1.71 Å, 2 Hf at 2.20 Å and 1 Li at 2.33 Å, where S had 1 Li at 2.32 Å and 2 Hf at 2.57 Å, and lies 1.7 Å off the site.", "These energies put the crystal 6 meV per atom above its competing phases of other formulas, which is within the functional's error, so it is taken as level with them, which narrows the chemical potentials' range or fixes them.", "The following capture's numbers are only for information, and aren't settled, since one of its two states is never stable. At a charge of 0 the defect can capture an electron from the conduction-band bottom, which frees 2.08 eV. The atoms then move, by 5.9 amu^½ Å in mass-weighted distance, and give 1.06 eV to phonons, so the emission peaks at 1.01 eV. Of that relaxation, 0.26 eV is the correction for the cell's size, mostly for the ions' polarisation beyond it. The motion and its forces are only those within the cell. By the forces that set off that motion, the phonons' mean energy is 27 meV, and so the Huang–Rhys factor is 39. That makes the band 0.40 eV wide at half its height in the cold, and 0.58 eV at 300 K. The two states' parabolas cross 0.24 eV up, which is the classical barrier to capture without light. Any error in HSE06's gap passes into these energies. This capture is at the level (0/−1), 0.43 eV above the valence-band top and 2.08 eV below the conduction-band bottom. That isn't among the levels above, since the state at a charge of 0 misses being stable by 0.37 eV where it comes nearest. In that state the hole traps itself. It is shared by two S, which close from 3.49 to 3.02 Å and hold 43% and 35% of its orbital.", "With the Fermi level at the valence-band top, the formation energy is 2.35 eV at a charge of 0. By these runs that charge is never stable.", "Only the nearest neighbours are listed, so longer bonds may be left out. HSE06 often makes so wide a gap too narrow, by a few tenths of an eV or, in the widest, by over 2 eV, so levels may lie further from one edge or both than is given, and one just inside the true gap may be missed. The edges' error also passes into the formation energies of charged states, and of those with a shallow or localised carrier.", "Another form of this crystal is 2 meV per atom lower, so this one may be unstable to a distortion that this supercell can't hold."]}, "run_times": {"this_property": ["Our DFT code, r²SCAN single point (12 atoms, 48 k-points): 9 s on 4 vCPUs (AMD EPYC).", "Our DFT code, HSE06 single point with band energies (12 atoms, 48 k-points, bands at 3 k-points): 77 s on 16 vCPUs (AMD EPYC).", "Our DFT code, r²SCAN single point with band energies (12 atoms, 80 k-points, bands at 4 k-points): 11 s on 4 vCPUs (AMD EPYC).", "Our DFT code, r²SCAN DFPT Γ-point phonons, permittivity and Born charges with their ground state (12 atoms, 81 k-points, 375-point k-mesh for the density and further k-points of its own for the field's response): 87 s on 16 vCPUs (AMD EPYC).", "pydefect, finite-size charge corrections, 26 runs: 2 to 3 s each on 4 vCPUs (Intel Xeon), summing to 53 s.", "Its runs, timed or not, include those on the perfect crystal, and any on an element, but not those behind its hull of competing phases."]}}